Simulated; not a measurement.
{"formula": "ZrTe5", "space_group": "Cmcm", "property": "surface energy and work function", "of": {"face": "(0 4 1)", "termination": "Te (out of 3 Te), with Te at 0.72 Å, Zr at 1.99 Å, Te at 2.85 Å, 3 Te at 3.55 Å, 2 Te (out of 3 Te) at 4.15 Å and Te at 4.29 Å beneath it as cut"}, "method": {"name": "r²SCAN+rVV10 on a slab", "program": "dft", "known_error": "In our r²SCAN tests, work functions were 0.2 eV too low on average and up to 0.7 (37 faces of 16 crystals), and five elements' mean surface energies within 21% of measurement; compounds' are untested."}, "notes": ["The surface stress is rough: in our test on one face of a metal, it went from 0.8 to 1.9 N/m with the mesh and the thickness.", "Layers, chains or molecules can stay where the learned potential left them, with forces under the limit, so the outer atoms' moves are unsure.", "The cut isn't flat, but goes round some atoms.", "The cut breaks 1.8 Te–Te (2.93 Å) bonds per nm², for the two new faces together.", "The slab is bare and stoichiometric. A learned potential (PET-OMat) chose its cut and starting positions, from which r²SCAN+rVV10 relaxed it. A reconstruction may have been missed, and no other thickness was tried.", "The values leave out spin–orbit coupling."], "caution": "The crystal's structure or ground state is in some doubt; see the notes after the results.", "structure": {"cell": {"a": 4.022, "b": 14.792, "c": 13.675}, "sites": [["Zr", "4c", 0, 0.1821, 0.25], ["Te", "4c", 0, 0.8324, 0.25], ["Te", "8f", 0, 0.2888, 0.0656], ["Te", "8f", 0, 0.4319, 0.6493]], "relaxed_in": "r²SCAN+rVV10", "starting_structure": "a calculated one from the Materials Project", "slab": {"atoms": 36, "thickness_A": 10.7, "surface_cell": {"a": 4.02, "b": 28.4, "gamma": 85.9}}}, "values": {"surface_energy_J_per_m2": 0.27, "work_function_eV": 4.75, "tensile_surface_stress_averaged_over_directions_N_per_m": 0.4, "outer_atoms_move_out_from_slab_middle_A": {"Te": 0.08}}, "ground_state": {"method": "r²SCAN+rVV10", "program": "dft", "energy_above_hull_meV_per_atom": 0, "magnetic_order": "none"}, "notes_on_the_results": {"notes": ["The remaining notes are on the crystal's structure and ground state.", "The ground state's bands, in r²SCAN+rVV10, touch or overlap only slightly, and that functional can close a real gap."]}, "run_times": {"this_property": ["The learned potential PET-OMat, first guess at the structure, which DFT may not use (12 atoms): 9 s on 4 vCPUs (Intel Xeon).", "The learned potential PET-OMat, screening and relaxations of candidate slabs, 3 runs (at most 128 atoms): from 96 s (1 face) to 3.8 min (13 faces) on 16 vCPUs, summing to 7.0 min.", "r²SCAN+rVV10 relaxation in a fixed cell, 3 runs (cell with vacuum): from 1.8 min (24 atoms, 27 k-points, 3 steps) to 41 min (48 atoms, 18 k-points, 10 steps) on 16 vCPUs (AMD EPYC), summing to 67 min.", "r²SCAN+rVV10 single point, 6 runs: from 51 s (24 atoms, 56 k-points, cell with vacuum) to 11 min (48 atoms, 28 k-points, cell with vacuum) on 16 vCPUs (AMD EPYC), summing to 22 min.", "r²SCAN+rVV10 single point with band energies (48 atoms, 28 k-points, bands at 15 k-points, cell with vacuum): 14 min on 16 vCPUs (AMD EPYC).", "Together these used 29 vCPU-hours.", "These runs were for 3 cuts of its faces together."]}}